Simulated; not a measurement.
{"formula": "YPd2Cu3", "space_group": "P6/mmm", "property": "electric field gradients and quadrupole couplings", "method": {"name": "r²SCAN", "program": "our DFT code", "known_error": "In our tests on 74 crystals, 83 quadrupole couplings of various elements lay typically 10% from the measured ones, and within 25% four times in five, though small ones can be far off."}, "notes": ["The gradients are for atoms at rest. Vzz is the tensor's principal value of largest size. A coupling is the size of eQVzz/h, for the isotope's tabulated quadrupole moment Q (Stone, IAEA, INDC(NDS)-0833, 2021).", "The gradient at Pd is what is left of large parts that cancel. In our repeats of gradients over 0.3 × 10²¹ V/m² that passed our other checks, our DFT code's and VASP's sizes differed by over a quarter at 3 of 36 sites of Pd and 12 of 55 of Pt."], "caution": "Some of these results are doubtful; see the notes after them.", "structure": {"cell": {"a": 5.053, "c": 4.275}, "sites": [["Y", "1a", 0, 0, 0], ["Pd", "2c", "1/3", "2/3", 0], ["Cu", "3g", 0.5, 0, 0.5]], "relaxed_in": "r²SCAN", "starting_structure": "a calculated one from the Alexandria database"}, "values": {"sites": {"Y": {"Vzz_1e21_V_per_m2": 11.5, "asymmetry": 0.0}, "Pd": {"Vzz_1e21_V_per_m2": -5.69, "asymmetry": 0.0, "isotope": "105Pd", "quadrupole_coupling_size_MHz": 90.9, "highest_NQR_line_MHz": 27.3}, "Cu": {"Vzz_1e21_V_per_m2": 4.92, "asymmetry": 0.52, "Vzz_axis": "at right angles to c", "isotope": "63Cu", "quadrupole_coupling_size_MHz": 26.2, "highest_NQR_line_MHz": 13.7}}}, "ground_state": {"method": "r²SCAN", "program": "our DFT code", "energy_above_hull_meV_per_atom": 18, "magnetic_order": "none"}, "notes_on_the_results": {"notes": ["By Löwdin's projections, Cu's d orbitals hold 9.76 electrons, and dxy + dx²−y² − (dxz + dyz)/2 − dz² is −0.03, with z along the axis of Vzz. These counts move charge from anions to cations, so they compare only between sites with like neighbours, and to about 0.03 electron. A positive imbalance makes Vzz more positive, but uneven p orbitals, which aren't counted, often outweigh it.", "At Y and Pd, a coarser mesh of k-points may change the gradient by up to a quarter, or by 0.04 × 10²¹ V/m² where it is small."]}, "run_times": {"this_property": ["Our DFT code, r²SCAN single point with electric field gradients, 2 runs (6 atoms): 22 s (2,535 k-points) and 36 s (4,864 k-points) on 4 vCPUs (AMD EPYC).", "Our DFT code, r²SCAN single point (6 atoms, 1,200 k-points): 21 s on 4 vCPUs (AMD EPYC).", "Together these used 5.3 vCPU-minutes."]}}